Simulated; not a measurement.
{"formula": "TiMnPd2", "space_group": "I4/mmm", "property": "magnetocrystalline anisotropy and orbital moments", "method": {"name": "r²SCAN with spin–orbit coupling, in the projected form, by second variation, summed by tetrahedra", "program": "dft", "known_error": "On 20 ferromagnetic metals in our tests, given their measured structures and orders, it had the measured easy direction for 16 and the anisotropy constant within a factor of two for 10, but another order can reverse its sign. r²SCAN has no unique form for spins that can tilt. On 60 random magnets with small cells, in the DFT code but with smearing, older PAW data and coarser k-meshes, the spin–orbit part in its multicollinear form, which we trust less, differed from the projected form's by a median of 21%, and had the other sign for 6. In the projected form, second variation came within 10% of self-consistent runs for 56 of the 58 of those that had both."}, "notes": ["The anisotropy is for 0 K, and includes the dipolar energy. We haven't tested the orbital moments against measurements.", "The remaining notes are on the crystal's structure and ground state.", "r²SCAN can give a metal moments that are too large, or that the real one lacks, and can choose the wrong order."], "structure": {"cell": {"a": 4.001, "c": 7.507}, "sites": [["Ti", "2a", 0, 0, 0], ["Mn", "2b", 0, 0, 0.5], ["Pd", "4d", 0, 0.5, 0.25]], "relaxed_in": "r²SCAN", "starting_structure": "a calculated one from the Alexandria database"}, "values": {"anisotropy_constant_MJ_per_m3": -0.67, "anisotropy_energy_meV_per_magnetic_atom": -0.25, "easy_plane_at_right_angles_to": "c", "direction_is_clear_of_the_k_point_error": true, "orbital_moments_μB": {"spins along c": {"Ti": -0.015, "Mn": 0.012}, "spins along a": {"Ti": 0.006, "Mn": 0.007}}}, "ground_state": {"method": "r²SCAN", "program": "dft", "energy_above_hull_meV_per_atom": 18, "magnetic_order": "antiferromagnetic"}, "notes_on_the_results": {"notes": ["In the calculated order, spins are parallel out to 4.00 Å, and opposed in all of the Mn–Mn pairs at 4.70 Å and in none at 5.66 Å. The real crystal's pattern can be another.", "Spin–orbit coupling is added to the collinear state by second variation. In r²SCAN the spin moments within atomic spheres are Ti ±0.59, Mn ±4.03 μB. The magnetic atoms are taken to be those of Mn.", "The spins lie in the plane at right angles to c. Along c they cost 0.251 meV per magnetic atom more, so K = −0.67 MJ/m³, to within about 0.02 from the k-points and how they are summed.", "In meV per magnetic atom, the energy along a less that along c is made of −0.220 from spin–orbit coupling in second variation with smearing, −0.008 from removing the smearing and −0.022 from the dipolar fields between the atoms (without a sample's shape). Half the change in each element's spin–orbit energy is Ti +0.007, Mn −0.039, Pd −0.180. That splits what two elements cause together equally between them, and would add up to the first part if second order were exact.", "Orbital moments are means over a site's atoms, projected on orthogonalised (Löwdin) atomic orbitals, in second variation, and positive where parallel to the atom's spin.", "The dipolar part is summed over the spin density of the run without spin–orbit coupling. It leaves out each atom's field on itself, taking an atom to be all the points that lie nearest to it. With touching spheres as the atoms, it would be −0.021 meV per magnetic atom, in place of −0.022.", "In its projected form, r²SCAN sees the spin density only along the direction that is being tested, so a tilt of the spins away from that direction has no exchange field.", "The finest k-mesh has 3,240 points. The directions' energies are summed on it by tetrahedra, which have no smearing but converge more slowly with the k-mesh. The density, the spin and orbital moments and the elements' shares have a Gaussian smearing of 0.1 eV. The PAW data and the cutoff, of 528 eV, are the defaults of the DFT code."]}, "run_times": {"this_property": ["r²SCAN single point (8 atoms, 405 k-points, spin-polarised): 38 s on 4 vCPUs (Intel Xeon).", "NumPy and SciPy, dipolar sum over the spin density: 7 s on 4 vCPUs (Intel Xeon).", "r²SCAN single point with force-theorem magnetic anisotropy, continued from the converged state (8 atoms, 405 k-points, 3,240-point k-mesh for the non-self-consistent bands, spin-polarised): 6.5 min on 4 vCPUs (Intel Xeon).", "Together these used 29 vCPU-minutes."]}}